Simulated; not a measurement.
{"formula": "ZnSiO3", "space_group": "C2/c", "property": "point defect", "of": {"defect": "Si on Zn's site", "site": ["Zn", "4e", 0, 0.766, 0.25]}, "method": {"name": "DD-RSH-CAM supercell at one k-point, with the atoms held where r²SCAN left them after a search in PBEsol, and corrected for its size", "program": "VASP 6.6.1, with our DFT code for the band gap and the permittivities, and pydefect 0.10.1 for the correction", "known_error": "This sort of defect wasn't checked systematically, but donors' levels deeper than 0.1 eV were 0.4 eV from measured ones on average, and anion vacancies' 0.2 eV."}, "notes": ["Only the nearest neighbours are listed, so longer bonds may be left out.", "In our tests on nine oxides of Zn, Cd or main-group metals, DD-RSH-CAM's gap was always wider than the measured one, by 0.7 eV on average. So this gap may be too wide, and levels may lie nearer one edge or both than is given.", "The remaining notes are on the crystal's structure and ground state.", "The measured crystal that matches it was made under high pressure, and may be only metastable at normal pressure.", "The gap in r²SCAN is typically 20 to 30% too narrow, by our tests."], "caution": "Some of these results are doubtful; see the notes after them.", "structure": {"cell": {"a": 9.8, "b": 9.204, "c": 5.294, "beta": 111.72}, "sites": [["Zn", "4e", 0, 0.109, 0.25], ["Zn", "4e", 0, 0.766, 0.25], ["Si", "8f", 0.1976, 0.4154, 0.2334], ["O", "8f", 0.1207, 0.2606, 0.1253], ["O", "8f", 0.1231, 0.0865, 0.644], ["O", "8f", 0.1448, 0.4735, 0.4737]], "relaxed_in": "r²SCAN", "starting_structure": "a measured one from the Crystallography Open Database"}, "values": {"host_band_gap_eV": 7.83, "stable_charges": [2, 0], "further_charges_may_be_stable": true, "transition_levels": [{"charges": "+2/0", "above_valence_band_eV": 6.43, "below_conduction_band_eV": 1.39}]}, "ground_state": {"method": "r²SCAN", "program": "our DFT code", "energy_above_hull_meV_per_atom": 28, "magnetic_order": "none"}, "notes_on_the_results": {"notes": ["Charges from +2 to 0 were calculated, in a supercell of 80 atoms whose images lie 9.8 Å apart. There, at one mean-value k-point, away from Γ, VASP relaxed ten defect structures with PBEsol, and then, with r²SCAN, the best at each charge that the defect held. A relaxation stops, often at its first step in the second functional, once it is predicted to gain under 4 meV more in the first or 8 meV in the second, and that gain is counted. One that runs out of steps may have up to 50 meV left. The size correction (after Kumagai and Oba) uses a static permittivity of 6.1 to 9.9 by axis. Of two sites it is on the one that is lowest at a charge of +2, by 0.60 eV in PBEsol. Its other charges were started only there, and on another site its levels may differ.", "VASP then ran DD-RSH-CAM on three of the defect's structures and on the perfect cell, with the atoms held. Those are the states that were stable in r²SCAN or might become so, and the hybrid hasn't tested any other charge. The valence-band top is the perfect cell's highest level, moved by r²SCAN's step from its k-point to the true top, and the gap of 7.8 eV is DD-RSH-CAM's by our DFT code. DD-RSH-CAM's share of exact exchange falls from 100% at short range to 33% at long range, which is the inverse of the crystal's electronic permittivity, and is half way between at 0.3 Å.", "As the Fermi level rises through the gap, the defect's charge goes from +2 to 0. (+2/0) lies 6.43 eV above the valence-band top and 1.39 eV below the conduction-band bottom. It takes more than one electron at once, but there the charge +1 lies 0.08 eV higher, so near that a negative U isn't shown. No negative state was found to be stable in the gap.", "Counting from the valence-band top, the study from r²SCAN's energies, in HSE06's gap of 5.5 eV, has (+2/+1) at 4.69 eV; (+1/0) at 4.69 eV. That puts (+2/+1) 0.86 eV and (+1/0) 0.85 eV below HSE06's conduction-band bottom.", "At a charge of +2, it has 4 O at 1.62 to 1.67 Å, where Zn had 4 O at 1.91 to 2.03 Å, and lies 0.3 Å off the site. At a charge of 0, it has 3 O at 1.83 to 1.86 Å, where Zn had 4 O at 1.91 to 2.03 Å (of which 1 O is now 2.44 Å away).", "No run was made at a negative charge, since the search stops where PBEsol shows no level of the defect's own for more electrons, so such a state isn't ruled out."]}, "run_times": {"this_property": ["Our DFT code, r²SCAN DFPT permittivity and Born charges with their ground state (20 atoms, 45 k-points, further k-points of its own for the field's response): 31 s on 4 vCPUs (Intel Xeon 6975P-C).", "Our DFT code, RPA@r²SCAN dielectric matrix at one q-point with its ground state (20 atoms, 3 k-points, 925 empty bands, 150 eV screening cutoff): 18 s on 16 vCPUs (AMD EPYC).", "Our DFT code, DD-RSH-CAM single point (20 atoms, 24 k-points): 57 s on 16 vCPUs (AMD EPYC).", "Our DFT code, DD-RSH-CAM's screened stand-in single point with band energies (20 atoms, 24 k-points, bands at 1 k-point): 50 s on 16 vCPUs (AMD EPYC).", "Our DFT code, r²SCAN single point (20 atoms, 45 k-points): 14 s on 4 vCPUs (Intel Xeon Platinum 8259CL).", "Our DFT code, HSE06 single point with band energies (20 atoms, 24 k-points, bands at 1 k-point): 40 s on 16 vCPUs (AMD EPYC).", "Our DFT code, r²SCAN single point with band energies (20 atoms, 90 k-points, bands at 4 k-points): 15 s on 4 vCPUs (AMD EPYC).", "Our DFT code, r²SCAN DFPT Γ-point phonons, permittivity and Born charges with their ground state (20 atoms, 45 k-points, further k-points of its own for the field's response): 4 s on one H100 GPU.", "pydefect, finite-size charge corrections, 9 runs: 2 to 3 s each on 4 vCPUs (AMD EPYC), summing to 20 s.", "Its runs, timed or not, include those on the perfect crystal, and the semilocal search for the defect's structures."]}}